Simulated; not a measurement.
{"formula": "Lu6UO12", "space_group": "R-3", "property": "elastic stiffness", "method": {"name": "r²SCAN, from the stresses under strains of about 1% with the atoms relaxed, at 0 K", "program": "dft", "known_error": "In our tests of r²SCAN on semiconductors and insulators without moments, the bulk modulus was typically 6% from the measured one (167 crystals), and the shear modulus 4%, mostly too high (57)."}, "notes": ["The constants are the independent ones, in Voigt's notation, with x along a and y in the plane of a and b.", "The first three moduli are a polycrystal's, as Hill's means of Reuss's and Voigt's bounds, and they give the sound speeds and the Debye temperature. The hydrostatic bulk modulus is a single crystal's, in the limit of zero pressure. The minimum conductivity is Cahill's estimate of what vibrations alone would carry in the same solid fully disordered, at high temperature, and isn't the crystal's.", "An elastically stable crystal can still have unstable vibrations.", "The values leave out spin–orbit coupling.", "The remaining notes are on the crystal's structure and ground state.", "Where empty 5f levels set the gap, that in r²SCAN can be far narrower than a hybrid functional's, and we haven't tested it against measurement.", "With spin–orbit coupling a gap in r²SCAN is usually too narrow, so it needn't be nearer the real one than the gap without."], "values": {"bulk_modulus_GPa": 155, "shear_modulus_GPa": 63.0, "young_modulus_GPa": 166, "poisson_ratio": 0.32, "elastically_stable": true, "elastic_constants_GPa": {"C11": 242, "C12": 135, "C13": 93.8, "C33": 264, "C44": 71.8, "C14": -20.4, "C15": 8.2}, "density_g_per_cm3": 9.69, "hydrostatic_bulk_modulus_GPa": 155, "bulk_modulus_bounds_GPa": [155, 155], "shear_modulus_bounds_GPa": [58.2, 67.8], "universal_anisotropy_index": 0.83, "bulk_over_shear_modulus": 2.46, "young_moduli_along_x_y_z_GPa": [144, 144, 217], "linear_compressibilities_along_x_y_z_per_TPa": [2.07, 2.07, 2.32], "longitudinal_sound_speed_km_per_s": 4.96, "transverse_sound_speed_km_per_s": 2.55, "mean_sound_speed_km_per_s": 2.86, "debye_temperature_K": 358, "minimum_lattice_thermal_conductivity_W_per_m_K": 1.0}, "structure": {"cell": {"a": 9.786, "c": 9.169}, "sites": [["Lu", "18f", 0.0348, 0.2495, 0.6399], ["U", "3a", 0, 0, 0], ["O", "18f", 0.0281, 0.2178, 0.3955], ["O", "18f", 0.0312, 0.1966, 0.884]], "relaxed_in": "r²SCAN", "starting_structure": "a calculated one from the Materials Project"}, "ground_state": {"method": "r²SCAN", "program": "dft", "energy_above_hull_meV_per_atom": 0, "magnetic_order": "none"}, "run_times": {"this_property": ["r²SCAN relaxation in a fixed cell for the elastic constants, 5 runs (19 atoms, 100 k-points): from 9 s (1 step) to 45 s (5 steps) on 16 vCPUs (AMD EPYC), summing to 2.6 min."]}}